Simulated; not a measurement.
{"formula": "Ag5SbS4", "space_group": "Cmc2_1", "property": "electric field gradients and quadrupole couplings", "method": {"name": "r²SCAN", "program": "dft", "known_error": "In our tests on 74 crystals, 83 quadrupole couplings of various elements lay typically 10% from the measured ones, and within 25% four times in five, though small ones can be far off."}, "notes": ["The gradients are for atoms at rest. Vzz is the tensor's principal value of largest size. A coupling is the size of eQVzz/h, for the isotope's tabulated quadrupole moment Q (Stone, IAEA, INDC(NDS)-0833, 2021). A site's number counts its element's sites in the structure's order.", "Spin–orbit coupling is left out, which can move the gradients at and beside Sb. In our tests it moved some heavy elements' by next to nothing, and Bi's in Bi₂Se₃ by over half.", "The remaining notes are on the crystal's structure and ground state.", "r²SCAN puts Cu's and Ag's filled d levels too high, so such a compound's gap is typically 0.6 to 1.1 eV too narrow, and can close."], "caution": "Some of these results are doubtful; see the notes after them.", "structure": {"cell": {"a": 7.79, "b": 12.387, "c": 8.811}, "sites": [["Ag", "4a", 0, 0.1426, 0], ["Ag", "8b", 0.1927, 0.0592, 0.3485], ["Ag", "8b", 0.1845, 0.3776, 0.161], ["Sb", "4a", 0, 0.3267, 0.5645], ["S", "4a", 0, 0.0254, 0.6522], ["S", "4a", 0, 0.4843, 0.9713], ["S", "8b", 0.2318, 0.2659, 0.3974]], "relaxed_in": "r²SCAN", "starting_structure": "a measured one from the Crystallography Open Database"}, "values": {"sites": {"Ag1": {"Vzz_1e21_V_per_m2": 15.2, "asymmetry": 0.32}, "Ag2": {"Vzz_1e21_V_per_m2": 10.2, "asymmetry": 0.89}, "Ag3": {"Vzz_1e21_V_per_m2": 9.02, "asymmetry": 0.97}, "Sb": {"Vzz_1e21_V_per_m2": -25.6, "asymmetry": 0.11, "Vzz_axis": "at 56° to its shortest bond (to S)", "isotope": "121Sb", "quadrupole_coupling_size_MHz": 337, "highest_NQR_line_MHz": 101}, "S1": {"Vzz_1e21_V_per_m2": -3.59, "asymmetry": 0.27, "isotope": "33S", "quadrupole_coupling_size_MHz": 6.02, "highest_NQR_line_MHz": 3.05}, "S2": {"Vzz_1e21_V_per_m2": 7.5, "asymmetry": 0.04, "isotope": "33S", "quadrupole_coupling_size_MHz": 12.6, "highest_NQR_line_MHz": 6.29}, "S3": {"Vzz_1e21_V_per_m2": 9.08, "asymmetry": 0.24, "isotope": "33S", "quadrupole_coupling_size_MHz": 15.2, "highest_NQR_line_MHz": 7.7}}}, "ground_state": {"method": "r²SCAN", "program": "dft", "energy_above_hull_meV_per_atom": 8, "magnetic_order": "none"}, "notes_on_the_results": {"notes": ["Among the atoms of Sb, Vzz lies along 2 different directions.", "By Löwdin's projections, Sb's p orbital along the axis of Vzz holds 1.03 electrons, and the two across it 0.75 each on average. These counts move charge from anions to cations, so they compare only between sites with like neighbours, and to about 0.03 electron. In our tests such counts followed large changes of a gradient, but not always those of about 10%.", "Where the asymmetry is near 1, Vzz's sign and axis say little."]}, "run_times": {"this_property": ["r²SCAN single point with electric field gradients (20 atoms, 96 k-points): 42 s on 4 vCPUs (AMD EPYC).", "r²SCAN single point (20 atoms, 96 k-points): 64 s on 4 vCPUs (AMD EPYC).", "Together these used 7.1 vCPU-minutes."]}}